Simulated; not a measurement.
{"material": "Hf0.5Zr0.5O2 with Y on 12.5% of the cation sites and Ta on 12.5% of the cation sites, stress-free", "wanted": "its permittivity, stiffness and piezoelectric constants", "series": ["Hf0.5Zr0.5O2 with 4 X on cation sites and 4 Ta on cation sites, in a cell of 32 formula units, stress-free: the element X changes", "Hf0.5Zr0.5O2 with n Y on cation sites and n Ta on cation sites, in a cell of 32 formula units, stress-free: the number n changes", "Fluorite oxides with 4 Y on cation sites and 4 Ta on cation sites, in a cell of 32 formula units, stress-free: the host changes"], "method": "Plane-wave PAW DFT in our DFT code, at 0 K, in a neutral periodic cell of 32 formula units, Hf12Zr12Y4Ta4O64, with a smooth cutoff centred at 570 eV (510 in HSE06). Structures were searched with the learned potential PET-MAD, and relaxed on the forces of r²SCAN+rVV10. The cations are in one fixed quasi-random arrangement. The search for the tetragonal phase leans against forms in which Hf and Zr lose their eighth bond, so such a form can lie lower. The cell's edges are relaxed and its angles held, but for the monoclinic one. Values in r²SCAN, PBEsol, LDA and HSE06 are each relaxed again in that functional, on its own lattice. Gaps are between the last filled and the first empty level on four k-points that include Γ, after a search for lower electronic states. Optical permittivities and Born charges are by perturbation theory, on k-points that our DFT code refines. The ions' harmonic response, the stiffness and the Berry phases are by finite differences on the k-point (¼, ¼, ¼), and in HSE06 on those four points.", "definitions": "Permittivities are relative and at fixed strain, stiffnesses are at fixed field, and piezoelectric constants are the proper ones. All are those of one domain, with no part from moving walls, hopping defects or a change of phase. Axes 1, 2 and 3 are x, y and z, which lie along or near each cell's a, b and c. In the polar phase a is the long axis, and c points along the polarisation as counted from the fluorite structure. The tetragonal phase has a cell like the fluorite's, and its fourfold axis is that of its largest shift, which is usually a. d33f is along c, with the plane across it clamped. A mean is a third of the trace. The effective polar frequency is that at which one vibration with all the Born charges' strength would give the ions' part of the permittivity. The shifts are means along axis 3, for a field or a strain along it, and linearity is tested only there. Coordinations are Hoppe's effective ones.", "known_errors": ["Mean errors of r²SCAN+rVV10 against measurements at room temperature, with marks that were set beforehand: monoclinic and polar fluorites' static permittivity, 17% on 4 values (mark 25%); bulk yttria-stabilised zirconia's static permittivity, 21% on 4 values (mark 20%) and 44% on 1 change with doping, which misses; doped tetragonal and cubic films' static permittivity, 41% on 6 values (mark 25%), which misses; yttria-stabilised zirconia's optical permittivity, 9% on 1 value (mark 10%).", "For HfO2 and its alloys alone, the sizes were off by these amounts: static permittivity −31 to +145% (8 values).", "For ZrO2 and its alloys alone, the sizes were off by these amounts: static permittivity −11 to +27% (6 values); optical permittivity +9% (1 value).", "Laboratories differ by up to about half on these permittivities. Stiffnesses, piezoelectric constants, strained films and uncompensated vacancies weren't checked against measurements.", "Against denser k-meshes, in one or two doped cells, the semilocal permittivities, stiffnesses and e33 moved by 0.2% at most, and the shears' e by under 2%, but the one k-point splits tetragonal HfO2's two equal principal values by up to 6%.", "In 16 polar cells VASP, along our DFT code's patterns of shifts, differed on average by 2.9% in the ions' part of ε33, 3.7% in e33 and 0.6% in C33.", "In 3 doped hafnias, the standard deviation between two or three quasi-random arrangements was 0 to 2% in the monoclinic phase's mean static permittivity, 1 to 5% in the polar one's, 18 to 39% in the tetragonal one's and 7 to 43% in e33.", "In 5 doped zirconias, the standard deviation between two or three quasi-random arrangements was 0 to 1% in the monoclinic phase's mean static permittivity, 1 to 10% in the polar one's, 2 to 7% in the tetragonal one's and 3 to 32% in e33."], "phases": {"polar orthorhombic (Pca2₁)": {"mean_static_permittivity": {"r²SCAN+rVV10": 24.1, "r²SCAN": 25.2, "PBEsol": 25.4, "LDA": 23.7, "HSE06": 24.2}, "static_permittivity_11_22_33": {"r²SCAN+rVV10": [21.0, 26.2, 25.1], "r²SCAN": [21.5, 27.6, 26.5], "PBEsol": [22.2, 28.3, 25.8], "LDA": [21.0, 26.2, 24.0], "HSE06": [20.6, 26.5, 25.6]}, "mean_optical_permittivity": {"r²SCAN+rVV10": 4.9, "r²SCAN": 4.87, "PBEsol": 5.33, "LDA": 5.34, "HSE06": 4.55}, "e33_C_per_m2": {"r²SCAN+rVV10": -1.69, "r²SCAN": -1.6, "PBEsol": -1.55, "LDA": -1.73, "HSE06": -1.55}, "e31_C_per_m2": {"r²SCAN+rVV10": -1.91, "r²SCAN": -2.36, "PBEsol": -1.78, "LDA": -1.38, "HSE06": -2.42}, "e32_C_per_m2": {"r²SCAN+rVV10": -1.71, "r²SCAN": -1.8, "PBEsol": -1.59, "LDA": -1.51, "HSE06": -1.72}, "e15_C_per_m2": {"r²SCAN+rVV10": -0.28, "r²SCAN": -0.37, "PBEsol": -0.27, "LDA": -0.18, "HSE06": -0.39}, "e24_C_per_m2": {"r²SCAN+rVV10": 0.72, "r²SCAN": 0.7, "PBEsol": 0.75, "LDA": 0.77, "HSE06": 0.6}, "d33_pm_per_V": {"r²SCAN+rVV10": -2.8, "r²SCAN": -2.2, "PBEsol": -2.6, "LDA": -3.4, "HSE06": -2.0}, "d31_pm_per_V": {"r²SCAN+rVV10": -3.7, "r²SCAN": -6.1, "PBEsol": -3.5, "LDA": -1.6, "HSE06": -6.7}, "d32_pm_per_V": {"r²SCAN+rVV10": -2.2, "r²SCAN": -2.1, "PBEsol": -2.1, "LDA": -2.1, "HSE06": -1.8}, "d15_pm_per_V": {"r²SCAN+rVV10": -3.2, "r²SCAN": -4.7, "PBEsol": -3.3, "LDA": -1.9, "HSE06": -5.0}, "d24_pm_per_V": {"r²SCAN+rVV10": 8.1, "r²SCAN": 8.2, "PBEsol": 9.2, "LDA": 8.8, "HSE06": 6.8}, "d33f_pm_per_V": {"r²SCAN+rVV10": -4.62, "r²SCAN": -4.34, "PBEsol": -4.37, "LDA": -4.72, "HSE06": -4.09}, "C11_C22_C33_GPa": {"r²SCAN+rVV10": [356, 385, 366], "r²SCAN": [319, 380, 370], "PBEsol": [346, 371, 355], "LDA": [390, 391, 366], "HSE06": [313, 390, 381]}, "C23_C13_C12_GPa": {"r²SCAN+rVV10": [125, 104, 140], "r²SCAN": [122, 91, 123], "PBEsol": [124, 107, 139], "LDA": [133, 125, 162], "HSE06": [125, 87, 120]}, "C44_C55_C66_GPa": {"r²SCAN+rVV10": [89, 86, 126], "r²SCAN": [86, 78, 119], "PBEsol": [82, 81, 120], "LDA": [88, 91, 131], "HSE06": [89, 76, 119]}, "Hill_bulk_and_shear_moduli_GPa": {"r²SCAN+rVV10": [204, 108], "r²SCAN": [192, 103], "PBEsol": [201, 102], "LDA": [220, 109], "HSE06": [192, 104]}, "gap_eV": {"r²SCAN+rVV10": 4.08, "r²SCAN": 4.09, "PBEsol": 3.58, "LDA": 3.57, "HSE06": 5.26}, "lattice_constants_A": {"r²SCAN+rVV10": [5.261, 5.058, 5.084], "r²SCAN": [5.281, 5.069, 5.1], "PBEsol": [5.253, 5.052, 5.077], "LDA": [5.206, 5.014, 5.034], "HSE06": [5.271, 5.063, 5.093]}, "what_explains_them_in_r²SCAN+rVV10": {"volume_per_cation_site_A3": 33.82, "density_g_per_cm3": 8.193, "by_element": {"Y": {"coordination": 6.7, "bond_A": 2.257, "bader_charge_e": 2.25, "mean_born_charge_e": 4.0, "shift_against_O_pm_per_MV_per_cm": 0.9, "shift_against_O_pm_per_percent_of_strain": -1.67}, "Hf": {"coordination": 6.7, "bond_A": 2.134, "bader_charge_e": 2.73, "mean_born_charge_e": 5.26, "shift_against_O_pm_per_MV_per_cm": 0.82, "shift_against_O_pm_per_percent_of_strain": -1.15}, "Zr": {"coordination": 6.7, "bond_A": 2.145, "bader_charge_e": 2.69, "mean_born_charge_e": 5.35, "shift_against_O_pm_per_MV_per_cm": 0.86, "shift_against_O_pm_per_percent_of_strain": -1.18}, "Ta": {"coordination": 6.4, "bond_A": 2.04, "bader_charge_e": 3.03, "mean_born_charge_e": 6.25, "shift_against_O_pm_per_MV_per_cm": 0.77, "shift_against_O_pm_per_percent_of_strain": -1.15}, "O": {"coordination": 3.3, "bond_A": 2.132, "bader_charge_e": -1.35, "mean_born_charge_e": -2.63}}, "largest_shear_stress_that_the_held_shape_leaves_GPa": 0.3, "anions'_mean_polar_shift_A": 0.285, "effective_polar_frequency_per_cm": 298, "ions'_part_of_the_permittivity_33": {"linear": 20.3, "between fields of ±1 MV/cm": 20.3}, "with_the_ions_clamped": {"e33_C_per_m2": 0.63, "C33_GPa": 434}, "ions'_part_of_e33_C_per_m2": {"linear": -2.32, "between strains of ±0.5%": -2.32}}}, "tetragonal (P4₂/nmc)": {"mean_static_permittivity": {"r²SCAN+rVV10": 37.3, "r²SCAN": 43.6, "PBEsol": 38.8, "LDA": 34.2, "HSE06": 39.6}, "static_permittivity's_principal_values": {"r²SCAN+rVV10": [22.8, 42.0, 47.1], "r²SCAN": [22.5, 46.6, 61.7], "PBEsol": [24.7, 43.5, 48.2], "LDA": [24.8, 38.0, 39.6], "HSE06": [22.8, 42.7, 53.3]}, "mean_optical_permittivity": {"r²SCAN+rVV10": 4.88, "r²SCAN": 4.85, "PBEsol": 5.32, "LDA": 5.35, "HSE06": 4.55}, "Hill_bulk_and_shear_moduli_GPa": {"r²SCAN+rVV10": [199, 66]}, "gap_eV": {"r²SCAN+rVV10": 4.31, "r²SCAN": 4.34, "PBEsol": 3.78, "LDA": 3.75, "HSE06": 5.47}, "lattice_constants_A": {"r²SCAN+rVV10": [5.106, 5.185, 5.095], "r²SCAN": [5.117, 5.211, 5.106], "PBEsol": [5.099, 5.17, 5.088], "LDA": [5.06, 5.11, 5.048], "HSE06": [5.109, 5.193, 5.098]}, "share_of_Hf_and_Zr_with_eight_bonds_of_those_that_vacancies_allow": {"r²SCAN+rVV10": 0.88, "r²SCAN": 0.83, "PBEsol": 0.83, "LDA": 0.92, "HSE06": 0.83}, "what_explains_them_in_r²SCAN+rVV10": {"volume_per_cation_site_A3": 33.72, "density_g_per_cm3": 8.217, "by_element": {"Y": {"coordination": 7.7, "bond_A": 2.312, "bader_charge_e": 2.27, "mean_born_charge_e": 4.02, "shift_against_O_pm_per_MV_per_cm": 1.36}, "Hf": {"coordination": 6.8, "bond_A": 2.147, "bader_charge_e": 2.74, "mean_born_charge_e": 5.32, "shift_against_O_pm_per_MV_per_cm": 1.63}, "Zr": {"coordination": 6.6, "bond_A": 2.149, "bader_charge_e": 2.7, "mean_born_charge_e": 5.41, "shift_against_O_pm_per_MV_per_cm": 1.46}, "Ta": {"coordination": 4.9, "bond_A": 1.952, "bader_charge_e": 3.0, "mean_born_charge_e": 6.03, "shift_against_O_pm_per_MV_per_cm": 1.68}, "O": {"coordination": 3.2, "bond_A": 2.133, "bader_charge_e": -1.35, "mean_born_charge_e": -2.64}}, "largest_shear_stress_that_the_held_shape_leaves_GPa": 0.3, "anions'_mean_tetragonal_shift_along_a_b_c_A": [0.1, 0.24, 0.07], "effective_polar_frequency_per_cm": 228, "ions'_part_of_the_permittivity_33": {"linear": 38.2, "between fields of ±1 MV/cm": 38.5}}}, "monoclinic (P2₁/c)": {"mean_static_permittivity": {"r²SCAN+rVV10": 19.4, "r²SCAN": 19.7, "PBEsol": 20.2, "LDA": 19.2, "HSE06": 18.9}, "static_permittivity's_principal_values": {"r²SCAN+rVV10": [15.6, 20.3, 22.1], "r²SCAN": [16.0, 20.6, 22.6], "PBEsol": [16.4, 21.0, 23.2], "LDA": [15.5, 20.0, 22.0], "HSE06": [15.7, 19.5, 21.6]}, "mean_optical_permittivity": {"r²SCAN+rVV10": 4.76, "r²SCAN": 4.71, "PBEsol": 5.15, "LDA": 5.17, "HSE06": 4.39}, "Hill_bulk_and_shear_moduli_GPa": {"r²SCAN+rVV10": [162, 93]}, "gap_eV": {"r²SCAN+rVV10": 3.92, "r²SCAN": 3.9, "PBEsol": 3.39, "LDA": 3.39, "HSE06": 5.04}, "lattice_constants_A": {"r²SCAN+rVV10": [5.273, 5.119, 5.23], "r²SCAN": [5.323, 5.147, 5.222], "PBEsol": [5.29, 5.125, 5.212], "LDA": [5.227, 5.078, 5.182], "HSE06": [5.328, 5.153, 5.201]}, "what_explains_them_in_r²SCAN+rVV10": {"angles_deg": [90.0, 90.0, 99.0], "volume_per_cation_site_A3": 34.86, "density_g_per_cm3": 7.949, "by_element": {"Y": {"coordination": 6.7, "bond_A": 2.246, "bader_charge_e": 2.23, "mean_born_charge_e": 3.94, "shift_against_O_pm_per_MV_per_cm": 0.48}, "Hf": {"coordination": 6.7, "bond_A": 2.131, "bader_charge_e": 2.72, "mean_born_charge_e": 5.21, "shift_against_O_pm_per_MV_per_cm": 0.57}, "Zr": {"coordination": 6.7, "bond_A": 2.141, "bader_charge_e": 2.68, "mean_born_charge_e": 5.27, "shift_against_O_pm_per_MV_per_cm": 0.58}, "Ta": {"coordination": 6.5, "bond_A": 2.043, "bader_charge_e": 3.03, "mean_born_charge_e": 6.25, "shift_against_O_pm_per_MV_per_cm": 0.54}, "O": {"coordination": 3.3, "bond_A": 2.131, "bader_charge_e": -1.34, "mean_born_charge_e": -2.6}}, "largest_shear_stress_that_the_held_shape_leaves_GPa": 0.8, "effective_polar_frequency_per_cm": 337, "ions'_part_of_the_permittivity_33": {"linear": 15.5, "between fields of ±1 MV/cm": 15.5}}}}, "changes": {"from": "Hf0.5Zr0.5O2, stress-free", "the polar phase's mean static permittivity": {"r²SCAN+rVV10": 1.2, "r²SCAN": 1.6, "PBEsol": 1.2, "LDA": 1.0, "HSE06": 1.5, "methods_agree_on_the_sign": "yes"}, "the polar phase's e33, in C/m²": {"r²SCAN+rVV10": -0.17, "r²SCAN": -0.23, "PBEsol": -0.11, "LDA": -0.12, "HSE06": -0.2, "methods_agree_on_the_sign": "yes"}, "the polar phase's d33 with its plane clamped, in pm/V": {"r²SCAN+rVV10": -0.74, "r²SCAN": -0.86, "PBEsol": -0.55, "LDA": -0.56, "HSE06": -0.77, "methods_agree_on_the_sign": "yes"}, "the tetragonal phase's mean static permittivity": {"r²SCAN+rVV10": -22.9, "r²SCAN": -33.7, "PBEsol": -24.6, "LDA": -12.0, "HSE06": -23.3, "methods_agree_on_the_sign": "yes"}, "the monoclinic phase's mean static permittivity": {"r²SCAN+rVV10": 0.9, "r²SCAN": 0.9, "PBEsol": 0.8, "LDA": 0.7, "HSE06": 0.8, "methods_agree_on_the_sign": "yes"}}, "r²SCAN+rVV10_structure_of_the_polar_phase": {"cell_A": [[10.523, 0.0, 0.0], [0.0, 10.115, 0.0], [0.0, 0.0, 10.167]], "fractional_positions": {"Y": "0.9878 0.9933 0.9971; 0.5118 0.7573 0.7471; 0.4845 0.4953 0.4989; 0.2379 0.2537 0.0020", "Hf": "0.9814 0.9927 0.4987; 0.0129 0.7593 0.2485; 0.9840 0.4939 0.4992; 0.0164 0.2589 0.7465; 0.7318 0.7623 0.5003; 0.7350 0.2587 0.4986; 0.5169 0.7589 0.2509; 0.4848 0.4917 0.0002; 0.5145 0.2593 0.7503; 0.2644 0.9887 0.2497; 0.2349 0.7563 0.0010; 0.2328 0.7626 0.5021", "Zr": "0.0123 0.7574 0.7464; 0.9875 0.4924 0.9996; 0.0177 0.2579 0.2518; 0.7637 0.9916 0.7520; 0.7653 0.9900 0.2503; 0.7356 0.7607 0.0021; 0.7671 0.4923 0.2462; 0.7345 0.2568 0.9999; 0.4825 0.9863 0.0017; 0.4849 0.9934 0.5030; 0.2634 0.9898 0.7507; 0.2337 0.2592 0.5018", "Ta": "0.7683 0.4903 0.7501; 0.5183 0.2574 0.2493; 0.2672 0.4888 0.7539; 0.2663 0.4927 0.2500", "O": "0.8648 0.8474 0.8690; 0.8813 0.8580 0.6226; 0.8674 0.8560 0.3753; 0.8767 0.8485 0.1294; 0.9325 0.5826 0.8105; 0.8141 0.5903 0.5786; 0.9336 0.5917 0.3219; 0.8174 0.5879 0.0669; 0.8606 0.3606 0.8699; 0.8848 0.3593 0.6242; 0.8644 0.3593 0.3762; 0.8858 0.3574 0.1230; 0.9239 0.0978 0.8095; 0.8143 0.0919 0.5631; 0.9310 0.0904 0.3212; 0.8049 0.0903 0.0728; 0.6230 0.8954 0.8793; 0.6341 0.9064 0.6209; 0.6162 0.8963 0.3737; 0.6289 0.8927 0.1276; 0.6900 0.6425 0.8190; 0.5688 0.6758 0.5545; 0.6831 0.6583 0.3179; 0.5666 0.6579 0.0678; 0.6167 0.3976 0.8727; 0.6449 0.3951 0.6304; 0.6125 0.3833 0.3661; 0.6343 0.3908 0.1240; 0.6759 0.1600 0.8236; 0.5636 0.1685 0.5688; 0.6790 0.1619 0.3162; 0.5583 0.1643 0.0801; 0.3619 0.8596 0.8800; 0.3741 0.8621 0.6197; 0.3667 0.8586 0.3733; 0.3843 0.8436 0.1255; 0.4214 0.5824 0.8268; 0.3085 0.5971 0.5900; 0.4239 0.5910 0.3051; 0.3108 0.5820 0.0736; 0.3680 0.3602 0.8698; 0.3754 0.3548 0.6303; 0.3592 0.3564 0.3652; 0.3941 0.3600 0.1332; 0.4292 0.0948 0.8240; 0.3169 0.0931 0.5684; 0.4362 0.1028 0.3184; 0.3185 0.0738 0.0773; 0.1211 0.8794 0.8691; 0.1289 0.8969 0.6216; 0.1143 0.8889 0.3749; 0.1397 0.8847 0.1300; 0.1818 0.6445 0.8200; 0.0639 0.6638 0.5628; 0.1858 0.6502 0.3171; 0.0623 0.6633 0.0657; 0.1180 0.3970 0.8697; 0.1352 0.4017 0.6275; 0.1203 0.3999 0.3769; 0.1363 0.4099 0.1342; 0.1722 0.1523 0.8127; 0.0626 0.1663 0.5647; 0.1836 0.1558 0.3229; 0.0623 0.1701 0.0818"}}, "run_times": ["one phase's search with PET-MAD, and its r²SCAN+rVV10 relaxations in our DFT code, 6 runs (96 atoms): 199 to 534 s each on 8 vCPUs (AMD EPYC).", "r²SCAN+rVV10 relaxations and responses to fields and strains, for 3 phases, in our DFT code (96 atoms): 2,839 s on 16 vCPUs (AMD EPYC).", "the phases relaxed again in r²SCAN, in our DFT code, with steps from PET-MAD (96 atoms): 181 s on 8 vCPUs (AMD EPYC).", "r²SCAN relaxations and responses to fields and strains, for 3 phases, in our DFT code (96 atoms): 1,801 s on 16 vCPUs (AMD EPYC).", "the phases relaxed again in PBEsol, in our DFT code, with steps from PET-MAD (96 atoms): 149 s on 8 vCPUs (AMD EPYC).", "PBEsol relaxations and responses to fields and strains, for 3 phases, in our DFT code (96 atoms): 1,469 s on 16 vCPUs (AMD EPYC).", "the phases relaxed again in LDA, in our DFT code, with steps from PET-MAD (96 atoms): 200 s on 8 vCPUs (AMD EPYC).", "LDA relaxations and responses to fields and strains, for 3 phases, in our DFT code (96 atoms): 1,105 s on 16 vCPUs (AMD EPYC).", "HSE06 relaxations and responses to fields and strains, for 3 phases, in our DFT code (96 atoms): 488 s on one H200."]}